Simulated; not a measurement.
{"formula": "Tb3Ir2Ge3", "space_group": "Cmcm", "property": "plasma frequency and Fermi velocity", "method": {"name": "r²SCAN", "program": "Our DFT code and BoltzTraP2 26.3.1", "known_error": "In our tests on 28 metals, its plasma frequencies missed the measured ones by 13% in the median and were mostly too high, most of all in the magnets Fe and FeSn, at 1.7 and 2.6 times the measured."}, "notes": ["BoltzTraP2 interpolated the bands from 303 irreducible k-points. The sums over the Fermi surface are at 300 K, without spin–orbit coupling. The plasma frequency is Drude's, unscreened. All electrons are taken to have one mean free path λ, which isn't calculated. Correlations that make electrons heavier are left out.", "The remaining notes are on the crystal's structure and ground state.", "Tb is calculated as trivalent, with its 4f electrons held in the core, so their moment and levels are left out. Its PAW file is pslibrary's, regenerated with an added f projector that was set by agreement with VASP.", "The ground state's values with spin–orbit coupling are our DFT code's without it, plus the changes that VASP finds in r²SCAN, since our DFT code can't add it with our PAW files that hold 4f electrons in the core."], "values": {"plasma_frequency_eV": 2.99, "rms_fermi_velocity_1e5_m_per_s": 4.3, "resistivity_times_mean_free_path_1e-16_ohm_m2": 25.4, "lowest_plasma_frequency_eV": 2.37, "highest_plasma_frequency_eV": 3.95, "resistivity_times_mean_free_path_along_best_axis_1e-16_ohm_m2": 16.8, "resistivity_times_mean_free_path_along_worst_axis_1e-16_ohm_m2": 35.0}, "structure": {"cell": {"a": 4.298, "b": 10.496, "c": 14.32}, "sites": [["Tb", "4c", 0, 0.1414, 0.25], ["Tb", "8f", 0, 0.4149, 0.1098], ["Ir", "8f", 0, 0.3001, 0.6022], ["Ge", "4c", 0, 0.8414, 0.25], ["Ge", "8f", 0, 0.1254, 0.0353]], "relaxed_in": "r²SCAN", "starting_structure": "a calculated one from the Materials Project"}, "ground_state": {"method": "r²SCAN", "program": "our DFT code", "energy_above_hull_meV_per_atom": 3, "magnetic_order_without_4f_moments": "none"}, "notes_on_the_results": {"notes": ["The plasma frequency is 3.95 eV along a, 2.38 along b and 2.37 along c, with a root mean square of 2.99. On their own k-mesh, these sums have 0.37 states per eV and atom at the Fermi level.", "The resistivity times λ is 16.8 × 10⁻¹⁶ Ω m² along a, 33.4 along b and 35.0 along c, with a harmonic mean of 25.4."]}, "run_times": {"this_property": ["Our DFT code, r²SCAN single point with band energies, 5 runs (16 atoms, 180 k-points): from 18 s (bands at 60 k-points) to 56 s (bands at 320 k-points) on 16 vCPUs (AMD EPYC), summing to 3.1 min.", "BoltzTraP2, band interpolation and Boltzmann transport, 3 runs (16 atoms, 8 bands): from 3 s (60 irreducible k-points) to 4 s (303 irreducible k-points) on 4 vCPUs (Intel Xeon), summing to 11 s.", "Together these used 50 vCPU-minutes."]}}